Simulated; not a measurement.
{"formula": "Ag3CuSe2", "space_group": "I4_132", "property": "relaxed structure and formation energy", "method": {"name": "r²SCAN", "program": "dft", "known_error": "On compounds other than oxides and halides in our tests, it missed measured formation enthalpies by 0.06 eV per atom and volumes by 1.6% on average. Its competing phases and elements may have used any of our builds. Put on one zero, their energies agreed within 0.13 meV per atom in nine of ten, but about one magnetic run in fifty ended in another state."}, "notes": ["A learned potential took the relaxation's first steps, and DFT finished it. No distortion of lower symmetry was looked for, except any that an order of spins or orbitals brings, so the crystal may be unstable against one.", "The hull is built from a list of measured and predicted phases of these elements, in the same method. Most of those were relaxed by a learned potential and then loosely by DFT, which in a few left the potential's cell as it was.", "In our tests the cohesive energies of 22 transition metals missed by 0.4 eV per atom on average, and a compound carries its elements' errors in proportion.", "The formation energy is relative to fcc Ag, fcc Cu and trigonal Se.", "Our list of phases has no other structure of this formula, so none was compared.", "r²SCAN puts Cu's and Ag's filled d levels too high, so such a compound's gap is typically 0.6 to 1.1 eV too narrow, and can close."], "caution": "Some of these results are doubtful; see the notes after them.", "structure": {"cell": {"a": 9.941}, "sites": [["Ag", "24f", 0.3585, 0, 0.25], ["Cu", "8a", 0.125, 0.125, 0.125], ["Se", "16e", 0.2596, 0.2596, 0.2596]], "relaxed_in": "r²SCAN", "before_relaxation": {"source": "a guess, made by putting other elements into another crystal's structure, and relaxing or resizing it with learned potentials", "space_group": "I4_132", "cell": {"a": 9.981}, "sites": [["Ag", "24f", 0.3614, 0, 0.25], ["Cu", "8a", 0.125, 0.125, 0.125], ["Se", "16e", 0.2588, 0.2588, 0.2588]]}}, "values": {"formation_energy_eV_per_atom": -0.136, "energy_above_hull_meV_per_atom": 5, "cohesive_energy_eV_per_atom": 3.06, "band_gap_eV": 0.17, "gap_is_direct": true, "least_direct_gap_eV": 0.17, "density_g_per_cm3": 7.37, "volume_Å3_per_atom": 20.47, "magnetic_order": "none", "dimensions_of_bonding": 3, "is_polar": false, "nearest_neighbours_Å": {"Cu–Se": 2.32, "Ag–Se": 2.76}, "neighbours": {"Ag": "4 Se (2 at 2.76 and 2 at 2.82 Å), 2 Cu at 2.91 Å and 4 Ag (2 at 2.92 and 2 at 3.18 Å)", "Cu": "2 Se at 2.32 Å (180° apart) and 6 Ag at 2.91 Å", "Se": "1 Cu at 2.32 Å and 6 Ag (3 at 2.76 and 3 at 2.82 Å)"}, "shortest_distances_of_other_pairs_Å": {"Cu–Cu": 3.51}, "lowest_mixture_of_other_formulas": [{"formula": "Ag2Se", "space_group": "P2_12_12_1", "share_of_atoms": 0.667, "formation_energy_eV_per_atom": -0.132, "structure_is_from": "the Materials Project"}, {"formula": "Cu3Se2", "space_group": "P-42_1m", "share_of_atoms": 0.278, "formation_energy_eV_per_atom": -0.191, "structure_is_from": "the Materials Project"}, {"formula": "Ag", "share_of_atoms": 0.056}], "energy_above_that_mixture_meV_per_atom": 5}, "measured": ["Measured on Ag1.5Cu0.5Se (alloy, fcc, Fm-3m): density 7.9 g/cm³ (573 K, X-ray diffraction)."], "notes_on_the_results": {"notes": ["With a gap as narrow as this crystal's, r²SCAN can put the wrong valley lowest, as it does in Ge.", "Through its 4 Se, Ag shares edges with 4 Ag, and corners with 12 Ag (Ag–Se–Ag 108 to 168°). That count leaves out Cu.", "The relaxed crystal is itself among the listed phases, one built by analogy with a form of Ag₃AuSe₂.", "No moments survive from a start with parallel spins.", "The band gap is direct, at Γ."]}, "run_times": {"relaxation_and_ground_state": ["The learned potential PET-MAD, first guess at the structure, which DFT may not use (24 atoms): 16 s on 4 vCPUs (AMD EPYC).", "r²SCAN single point, 5 runs (24 atoms): from 13 s (3×3×3 k-mesh, light settings) to 45 s (128 k-points) on 4 vCPUs (AMD EPYC), summing to 2.5 min.", "r²SCAN relaxation (24 atoms, 32 k-points, 5 steps): 40 s on 4 vCPUs (AMD EPYC).", "r²SCAN single point with band energies (24 atoms, 4×4×4 k-mesh, bands at 32 k-points): 22 s on 16 vCPUs (AMD EPYC).", "r²SCAN single point with band energies, 2 runs (24 atoms, 4×4×4 k-mesh, bands at 2 k-points): 25 to 26 s each on 4 vCPUs (AMD EPYC).", "Together these used 23 vCPU-minutes."]}}